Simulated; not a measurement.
{"formula": "YMnInS3", "space_group": "Cmcm", "property": "magnetocrystalline anisotropy and orbital moments", "method": {"name": "r²SCAN with spin–orbit coupling, in the projected form, by second variation", "program": "dft", "known_error": "On insulators with first-row d³ or high-spin d⁵ ions in our tests, it missed the measured anisotropy by up to 0.35 meV per magnetic atom. On eight of those in the DFT code, second variation missed by up to 0.13 meV, which was half of that crystal's measured value, and gave the wrong sign for one with a tiny anisotropy. r²SCAN has no unique form for spins that can tilt. On 60 random magnets with small cells, in the DFT code but with older PAW data and coarser k-meshes, the spin–orbit part in its multicollinear form, which we trust less, differed from the projected form's by a median of 21%, and had the other sign for 6. In the projected form, second variation came within 10% of self-consistent runs for 56 of the 58 of those that had both."}, "notes": ["In the calculated order, spins are opposed in all of the Mn–Mn pairs at 3.99 Å and in none at 5.50 Å. The real crystal's pattern can be another.", "The anisotropy is for 0 K, and includes the dipolar energy. We haven't tested the orbital moments against measurements.", "An element's sites are numbered as they come in the structure.", "The remaining notes are on the crystal's structure and ground state.", "r²SCAN can choose the wrong magnetic order, or give one to a crystal that really has none."], "caution": "Some of these results are doubtful; see the notes after them.", "values": {"anisotropy_constant_MJ_per_m3": 0.058, "anisotropy_energy_meV_per_magnetic_atom": 0.053, "easy_axis": "[0.13 1 0]", "hard_axis": "[1 −0.01 0]", "direction_is_clear_of_the_known_error": false, "orbital_moments_μB": {"spins along [0.13 1 0]": {"Mn": 0.008}, "spins along c": {"Mn": 0.005}}}, "structure": {"cell": {"a": 3.989, "b": 13.892, "c": 10.71}, "sites": [["Y", "4a", 0, 0, 0], ["Mn", "4c", 0, 0.4548, 0.25], ["In", "4c", 0, 0.7417, 0.25], ["S", "4c", 0, 0.0553, 0.25], ["S", "8f", 0, 0.3723, 0.0588]], "relaxed_in": "r²SCAN", "starting_structure": "a calculated one from the Open Quantum Materials Database"}, "ground_state": {"method": "r²SCAN", "program": "dft", "energy_above_hull_meV_per_atom": 96, "magnetic_order": "antiferromagnetic"}, "notes_on_the_results": {"notes": ["Spin–orbit coupling is added to the collinear state by second variation. In r²SCAN the spin moments within atomic spheres are Mn ±3.98, S2 ±0.04 μB. Without spin–orbit coupling, and on a rough k-mesh, the gap is about 1.9 eV.", "The easiest direction comes out as [0.13 1 0]. Spins along c cost 0.053 meV per magnetic atom more, and along [1 −0.01 0], the hardest, 0.068. The barrier between the first two is K = 0.058 MJ/m³. In our tests on insulators semilocal functionals have missed by as much as this K, so which direction is easiest is in some doubt. The order has less symmetry than the crystal, and this is for the domain whose spins are reversed by the shortest step along [1 −1 0] and kept by that along [110].", "In meV per magnetic atom, the energy along c less that along [0.13 1 0] is made of +0.064 from spin–orbit coupling in second variation and −0.010 from the dipolar fields between the atoms (without a sample's shape). Half the change in each element's spin–orbit energy is Y −0.008, Mn +0.039, In −0.001, S +0.034. That splits what two elements cause together equally between them, and would add up to the first part if second order were exact.", "Orbital moments are means over a site's atoms, projected on orthogonalised (Löwdin) atomic orbitals, in second variation, and positive where parallel to the atom's spin.", "The dipolar part is summed over the spin density of the run without spin–orbit coupling. It leaves out each atom's field on itself, taking an atom to be all the points that lie nearest to it. With touching spheres as the atoms, it would be −0.005 meV per magnetic atom, in place of −0.010.", "In its projected form, r²SCAN sees the spin density only along the direction that is being tested, so a tilt of the spins away from that direction has no exchange field.", "The finest k-mesh has 160 points, with a smearing of 0.05 eV. The directions are compared by their free energies at that smearing. The PAW data and the cutoff, of 528 eV, are the defaults of the DFT code.", "The remaining notes are on the crystal's structure and ground state.", "Without a U, the gap in r²SCAN of a compound with moments on an open d shell can be several times too narrow."]}, "run_times": {"this_property": ["r²SCAN single point (24 atoms, 20 k-points, spin-polarised): 45 s on 8 vCPUs (Intel Xeon).", "NumPy and SciPy, dipolar sum over the spin density: 37 s on 8 vCPUs (Intel Xeon).", "r²SCAN single point with force-theorem magnetic anisotropy, continued from the converged state, 2 runs (24 atoms, 20 k-points, spin-polarised): 2.1 min and 6.6 min (160-point k-mesh for the non-self-consistent bands) on 8 vCPUs (Intel Xeon).", "Together these used 80 vCPU-minutes."]}}